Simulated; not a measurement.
{"step": "N2H4* → 2 NH2*", "covered_by": "Me-amd*, 4 in the cell, or 2.5 a nm²", "abbreviations": {"Me-amd": "N,N'-dimethylacetamidinate, C4H9N2"}, "face": "Ir(111)", "about": "Part of a network of reactions for the thermal atomic layer deposition of Ir on itself. The slab was cut from the crystal at rev-vdW-DF2's lattice (a = 3.859 Å), and is 11.1 Å thick, with its lowest 67% of atoms held. In rev-vdW-DF2's tests of this slab with Cl, CO and an adatom, a finer k-mesh than the energies' moved an energy of adsorption by up to 0.02 eV (1.0%), a wider cell (where the site was the same) by 0.05 eV (2.3%), and more held layers by 0.06 eV (2.9%), where the percentages are of those energies' mean size.", "method": "Plane-wave PAW DFT in our DFT code. rev-vdW-DF2 made the structures and vibrations, from starts that learned potentials proposed, and r²SCAN+rVV10, optB88-vdW and RPBE are single points on those structures. optB88-vdW is close kin to rev-vdW-DF2, so their agreement shows little. RPBE has no dispersion, so it binds large fragments too weakly, to the slab and to each other. A star marks what is adsorbed. Energies are electronic, with no zero-point energy unless they say so. PET-MAD ran with D3 dispersion. The slab is Ir150, with its lowest 100 atoms held, in a cell of 1.61 nm² by 30 Å, with a dipole correction. Its k-mesh is 2×2 shifted for structures and 3×3 shifted for energies, which are extrapolated from a Gaussian smearing of 0.2 eV. Each energy had a search for lower electronic states. rev-vdW-DF2's also tested for a magnet, and the other methods have spin only where it found one. In a bond or a structure the slab's atoms are marked (s) and the layer's (l), and z is from the slab's highest atom under the layer alone. Atoms count as bonded within 1.22 times the sum of their covalent radii plus 0.1 Å, and hollows of different stacking aren't told apart. Wavenumbers are with the slab held still, so by the reduced mass the stretch of a bond to one of its atoms is too low, by up to about half where that atom is much the lighter. The layer is held still too, so the stretch of a heavy atom's bond to one of its light atoms can be several times too low. The layer's copies are spectators, and whatever the equation names is added to them. Every structure has that same count, which stay whole on the slab but are arranged anew, and its energy is taken against the layer alone, as its own search arranged it, which needn't be the lowest way. What is added can squeeze the spectators into the rest of a small cell, which can cost more than on a wide face at this coverage. Only a metal atom that is added, bare or in a complex, may bond to spectators, and not if one of its ligands is their like. Any other bond to one counts as another species, and so as another step. Whether such a layer would form, or last at a process's temperature, isn't tested here. Each reactant and product is at its lowest found, in a cell of its own with the whole layer.", "the_layer_alone_in_rev-vdW-DF2": {"copies_by_their_bonds": {"N to 1 Ir (×2)": 4}}, "search": "The learned potential PET-MAD began 18 scans and 40 guesses with the bonds half made, tried tops in 64 further arrangements of the spectators, and refined the lowest. DFT tried 3 of its lowest paths, and a lower one may exist. Moves between sites, of the spectators too, are taken to be faster than the step.", "known_errors": ["Against 15 barriers of small molecules on Ru, Rh, Ir and NiAl, derived from measurements (three are those of functionals that match molecular beams, one of them RPBE), the mean absolute error was 0.41 eV (46% of the mean size) in rev-vdW-DF2, 0.50 (55%) in r²SCAN+rVV10, 0.35 (39%) in optB88-vdW and 0.16 (18%) in RPBE. On average rev-vdW-DF2 put the 7 from the gas 0.56 eV (77%) too low, the 5 splittings on the surface 0.29 eV (31%) too low and the 3 recombinations 0.28 eV (22%) too high. In rev-vdW-DF2, 29 differences between them of over 0.2 eV (0.87 on average) were 58% off, and 86% had the right sign. So rev-vdW-DF2 missed our pass mark (0.2 eV and 25%, with differences under 50% off and 85% right in sign). RPBE met it. Trends between faces are barely tested. No measured case had a halogen, a precursor or a large ligand, or was on Mo or a silicide.", "That check is of clean faces. Among spectators only two values were checked, water's binding among O on Ru and CO's barrier to burning among O on Rh (with 0.44 of a layer, against the measured 0.5), and the mean absolute error was 0.18 eV (20% of the mean size) in rev-vdW-DF2, 0.33 (37%) in r²SCAN+rVV10, 0.18 (21%) in optB88-vdW and 0.27 (30%) in RPBE. These are too few for a pass.", "A lower arrangement may exist. A fragment that is no step's reactant has seldom had such a start.", "Of 161 random states and tops on covered faces, a search twice as long from another seed found one lower by over 0.1 eV for 29 (18%), by 1.12 eV at most, and only a higher one for 25. It found one for 1 of the 2 that had none.", "In 14 random cases with no spin in the narrower cells, VASP's r²SCAN+rVV10 gave the saddles' heights over their two ends within 0.008 eV of this program's on average (1.0% of their mean size), and 0.04 eV at worst."], "outcome": "The top is a saddle that was converged on DFT's forces, with a negative curvature along its mode. DFT relaxations from its two sides gave the structures before and after it. Those could stop at 0.05 eV/Å, so either may be a shelf and no true minimum.", "top_above_the_reactants_eV": {"covered": {"rev-vdW-DF2": 0.38, "r²SCAN+rVV10": 0.37, "optB88-vdW": 0.41, "RPBE": 0.63, "range": "0.26 eV, 58% of their mean size (0.04 eV without RPBE)"}, "clean": {"rev-vdW-DF2": 0.23, "r²SCAN+rVV10": 0.32, "optB88-vdW": 0.18, "RPBE": 0.2}}, "top_above_the_free_molecule_eV": {"covered": {"rev-vdW-DF2": -0.9, "r²SCAN+rVV10": -1.09, "optB88-vdW": -0.9, "RPBE": 0.28, "range": "1.37 eV, 173% of their mean size (0.19 eV without RPBE)", "signs": "differ, but only by RPBE's"}, "clean": {"rev-vdW-DF2": -1.5, "r²SCAN+rVV10": -1.67, "optB88-vdW": -1.46, "RPBE": -0.54}}, "top_above_the_products_eV": {"covered": {"rev-vdW-DF2": 1.33, "r²SCAN+rVV10": 1.43, "optB88-vdW": 1.32, "RPBE": 1.71, "range": "0.39 eV, 27% of their mean size (0.11 eV without RPBE)"}, "clean": {"rev-vdW-DF2": 1.4, "r²SCAN+rVV10": 1.59, "optB88-vdW": 1.36, "RPBE": 1.32}}, "reaction_energy_eV": {"covered": {"rev-vdW-DF2": -0.95, "r²SCAN+rVV10": -1.05, "optB88-vdW": -0.91, "RPBE": -1.08, "range": "0.17 eV, 17% of their mean size (0.14 eV without RPBE)", "signs": "agree"}, "clean": {"rev-vdW-DF2": -1.17, "r²SCAN+rVV10": -1.27, "optB88-vdW": -1.18, "RPBE": -1.12}}, "rise_of_the_top_from_the_clean_face_eV": {"rev-vdW-DF2": 0.59, "r²SCAN+rVV10": 0.59, "optB88-vdW": 0.56, "RPBE": 0.82, "range": "0.26 eV, 41% of their mean size (0.03 eV without RPBE)", "signs": "agree"}, "rates": {"about": "By transition-state theory, at kT/h over the highest in free energy of the top and the two sides, with no tunnelling, diffusion or count of equivalent paths. Where two fragments meet, a constant is per site, and is to be multiplied by both coverages. The adsorbate's atoms vibrate harmonically on a rigid slab, with imaginary modes and those under 50 cm⁻¹ raised to that, which understates the entropy of what is loosely bound. They leave out the layer's own vibrations and the entropy of its arrangements.", "°C": [200, 300, 400], "forward": {"rev-vdW-DF2_zero_point_change_to_the_top_eV": -0.08, "rev-vdW-DF2_prefactor_over_the_top_at_300_°C_per_s": "1.5e+12", "log10_rate_constant_per_s": {"rev-vdW-DF2": [9.0, 9.6, 10.0], "r²SCAN+rVV10": [9.0, 9.6, 10.0], "optB88-vdW": [8.7, 9.3, 9.8], "RPBE": [6.3, 7.4, 8.1], "range": [2.7, 2.2, 1.9], "range_without_RPBE": [0.3, 0.3, 0.2]}}, "backward": {"rev-vdW-DF2_zero_point_change_to_the_top_eV": 0.0, "rev-vdW-DF2_prefactor_over_the_top_at_300_°C_per_s": "6.3e+12", "log10_rate_constant_per_s": {"rev-vdW-DF2": [-1.3, 1.1, 2.9], "r²SCAN+rVV10": [-2.4, 0.3, 2.1], "optB88-vdW": [-1.2, 1.2, 3.0], "RPBE": [-5.5, -2.3, 0.0], "range": [4.3, 3.5, 3.0], "range_without_RPBE": [1.2, 0.9, 0.9]}}, "from_the_gas": {"about": "Of an ideal gas that is trapped at every collision, and then either leaves or takes this step, on 15 sites a nm². It assumes a free way to where the path begins, which may be a ready hole in the layer, so the real chance may be orders of magnitude lower.", "collisions_per_site_and_s_at_10_Pa": [14000.0, 13000.0, 12000.0], "log10_chance_per_collision_if_the_way_in_is_free": {"rev-vdW-DF2": [0.0, 0.0, 0.0], "r²SCAN+rVV10": [0.0, 0.0, 0.0], "optB88-vdW": [0.0, 0.0, 0.0], "RPBE": [-7.8, -7.2, -6.8], "range": [7.8, 7.2, 6.8], "range_without_RPBE": [0.0, 0.0, 0.0]}}}, "in_rev-vdW-DF2": {"apart": {"N2H4*": "N to 1 Ir", "NH2*": "N to 2 Ir"}, "along_the_path": {"before": {"eV_against_the_top_on_the_structures_mesh": -0.24, "parting_N1–N4_Å": 1.48, "bonded": "N to 1 Ir (×2)"}, "top": {"eV_against_the_top_on_the_structures_mesh": 0.0, "parting_N1–N4_Å": 1.86, "bonded": "N to 1 Ir (×2)"}, "after": {"eV_against_the_top_on_the_structures_mesh": -0.94, "parting_N1–N4_Å": 2.62, "bonded": "N to 2 Ir; N to 1 Ir"}}, "at_the_top": {"bonds_to_the_slab_Å": {"N1–Ir(s)": [2.01], "N4–Ir(s)": [2.01]}, "own_bonds_Å": {"N1–H2": 1.03, "N1–H3": 1.03, "N4–H5": 1.03, "N4–H6": 1.03}, "bader_charge_e": 0.01, "bader_charges_e": {"N1": -0.75, "H2": 0.37, "H3": 0.38, "N4": -0.76, "H5": 0.39, "H6": 0.37}, "work_function_eV": {"the_layer_alone": 3.1, "with_it": 2.78}, "wavenumbers_cm-1": "324i 175 236 267 481 506 618 681 829 853 887 936 1412 1442 3248 3257 3384 3397", "to_the_nearest_spectators_Å": ["H5–N(l) 2.23", "H3–N(l) 2.30", "H6–C(l) 2.43"], "structure_Å": "N1 0.00 0.00 1.93; H2 0.62 0.65 2.43; H3 -0.86 -0.20 2.45; N4 0.96 -1.59 1.93; H5 1.86 -1.30 2.34; H6 0.44 -2.22 2.55; Ir(s) -0.24 0.33 -0.04; Ir(s) 1.07 -2.01 -0.03; N(l) 3.98 -1.91 2.07; N(l) -3.00 0.56 2.07; C(l) -1.35 -3.85 2.80"}}, "notes": ["Some of the clean face's values are from a cell of another width."], "doubts": ["The barrier to getting through the layer from the gas has no estimate here, and may be what limits this step."], "run_times": ["a search for a fragment's layers with the learned potential PET-MAD (270 atoms): 10,262 s on 16 vCPUs (AMD EPYC).", "anneals by molecular dynamics, and relaxations with a learned potential, and not DFT (210 atoms): 48 s on one shared H100.", "relaxations with a learned potential, and not DFT (210 atoms): 1 s on one shared H100.", "rev-vdW-DF2 relaxation of a slab in our DFT code, 4 runs (210 atoms): 426 to 557 s each on 16 vCPUs (AMD EPYC).", "rev-vdW-DF2 single point on a slab in our DFT code, with a search for lower electronic states, 2 runs (210 to 216 atoms): 1,086 to 1,161 s each on 32 vCPUs (Intel Xeon).", "a search for a fragment's poses with the learned potential PET-MAD (156 atoms): 227 s on 16 vCPUs (AMD EPYC).", "a search for a step's saddles with the learned potential PET-MAD, 2 runs (156 to 216 atoms): 2,919 to 3,760 s each on 16 vCPUs (AMD EPYC, Intel Xeon).", "a search for a fragment's poses among spectators with the learned potential PET-MAD (216 atoms): 1,384 s on 16 vCPUs (AMD EPYC).", "rev-vdW-DF2 search for a saddle and its ends in our DFT code, with the learned potential PET-MAD choosing the steps (216 atoms): 5,384 s on 16 vCPUs (Intel Xeon).", "r²SCAN+rVV10 single point on a slab in our DFT code, with a search for lower electronic states, 2 runs (210 to 216 atoms): 399 to 612 s each on 32 vCPUs (AMD EPYC, Intel Xeon).", "optB88-vdW single point on a slab in our DFT code, with a search for lower electronic states, 2 runs (210 to 216 atoms): 184 to 194 s each on 32 vCPUs (AMD EPYC, Intel Xeon).", "RPBE single point on a slab in our DFT code, with a search for lower electronic states, 2 runs (210 to 216 atoms): 183 to 217 s each on 32 vCPUs (Intel Xeon).", "rev-vdW-DF2 single point on a slab in our DFT code, with a search for lower electronic states (210 atoms): 254 s on 16 vCPUs (Intel Xeon).", "rev-vdW-DF2 force constants of an adsorbate by finite differences in our DFT code (216 atoms): 2,282 s on 16 vCPUs (AMD EPYC)."]}